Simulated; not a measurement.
{"formula": "Ti3Rh2Sn3", "space_group": "P-62m", "property": "magnetic ground state among collinear orders", "method": {"name": "r²SCAN", "program": "dft", "known_error": "On metals with no moment on V to Ni or in an f shell in our tests, it told rightly whether a magnet has a net moment or is an antiferromagnet in 4 of 7, gave moments to 7 of 18 that have no magnetic order, and made weak magnets' moments several times too large. Its competing phases and elements may have used any of our builds. Put on one zero, their energies agreed within 0.13 meV per atom in nine of ten, but about one magnetic run in fifty ended in another state."}, "notes": ["The moments are spins alone, and a site's is that within a sphere whose radius is about 0.4 of its atom's shortest bond.", "The values with spin–orbit coupling rest on a further run, with no atom moved and the spins started along c. All the others leave it out.", "The polarisation is averaged over about 0.1 eV."], "caution": "Some of these results are doubtful; see the notes after them.", "structure": {"cell": {"a": 7.399, "c": 3.007}, "sites": [["Ti", "3f", 0.3852, 0, 0], ["Rh", "2d", "1/3", "2/3", 0.5], ["Sn", "3g", 0.7404, 0, 0.5]], "relaxed_in": "r²SCAN", "starting_structure": "a calculated one from the Alexandria database"}, "values": {"magnetic_order": "ferrimagnetic", "kind_of_order_is_decided_in_this_method": false, "net_moment_μB_per_formula_unit": 0.54, "magnetisation_T": 0.045, "site_moments_μB": {"Ti": [0.4, -0.38]}, "spin_polarisation_at_fermi_level_percent": 7, "with_spin_orbit": {"sizes_of_spin_moments_μB": {"Ti": 0.38}, "net_spin_moment_μB_per_formula_unit": 0.49}, "without_it_on_the_same_k_points": {"sizes_of_spin_moments_μB": {"Ti": 0.38}, "net_spin_moment_μB_per_formula_unit": 0.49}, "list_of_orders": [{"order": "the ground state's order (spins opposed in 2/3 of the Ti–Ti pairs at 3.98 Å and 2/3 at 4.94 Å)", "energy_meV_per_magnetic_atom": -5.8}, {"order": "parallel spins", "energy_meV_per_magnetic_atom": 0}, {"order": "spins opposed in 2/3 of the Ti–Ti pairs at 3.98 Å and none at 4.94 Å", "energy_meV_per_magnetic_atom": 0.2}, {"order": "no moments", "energy_meV_per_magnetic_atom": 10.9}]}, "ground_state": {"method": "r²SCAN", "program": "dft", "energy_above_hull_meV_per_atom": 81}, "notes_on_the_results": {"notes": ["By their coarse meshes of k-points, the list's energies can be several meV off.", "The magnetic order is undecided, since most of the net moment is that of Ti spins, alone or in chains or layers, on which the other spins' couplings largely cancel, and no order was obtained that differs only in that these alternate. The values are for the one that ends lowest. Spins are parallel out to 3.01 Å, and opposed in 2/3 of the Ti–Ti pairs at 3.98 Å and in 2/3 at 4.94 Å. DFT often gives a metal weak moments that the real one lacks, so this one's may not be real.", "This is the lowest state found from seven collinear starts. The list's distances and energies, per Ti, are from rougher runs with fewer k-points, on the structure relaxed from parallel spins. With the full k-points, and relaxed only where that promised a gain, this state lies 5.4 meV per Ti below parallel spins. Relaxing this order promised next to no gain, so its structure is the one to which the parallel start relaxed."]}}